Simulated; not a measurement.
{"formula": "Sr2Co2O5", "space_group": "Ima2", "property": "relaxed structure and ground state", "method": {"name": "MS2", "program": "VASP 6.6.1", "in_general": "The crystal is relaxed with density functional theory in VASP, a plane-wave PAW code, using MS2, a meta-GGA functional, with spin. DFT starts from a learned potential's guess (PET-MAD or PET-OMat) where that lies near the starting structure, and from the starting structure too where the guess goes far. A few collinear magnetic orders are tried wherever a moment survives, and the relaxation keeps the starting symmetry unless such an order lowers it. All this is at 0 K, for perfectly ordered crystals, without zero-point energy, spin–orbit coupling, a Hubbard U or long-range dispersion forces. VASP gives the energies, forces and stresses, and our own optimiser moves the atoms and the cell, with the stress corrected for the finite cutoff. In our tests, runs on one structure settled in states up to 0.17 eV per atom apart, and volumes were up to 8% too small.", "caveats": ["The ground state's runs didn't search the filling of the open d or f shell, so a state of lower energy, perhaps with a gap, may have been missed.", "In our tests on magnetic metals, MS2's runs in VASP on one structure settled in states up to 0.17 eV per atom apart."]}, "values": {"volume_Å3_per_atom": 12.98, "density_g_per_cm3": 5.3, "formation_energy_eV_per_atom": -1.94, "band_gap_eV": 0.0, "magnetic_order": "ferrimagnetic", "net_spin_moment_μB_per_formula_unit": 2.0, "largest_atomic_spin_moment_μB": 2.58}, "structure": {"cell": {"a": 16.027, "b": 5.439, "c": 5.362}, "sites": [["Sr", "8c", 0.1098, 0.0075, 0], ["Co", "4a", 0, 0, 0.4985], ["Co", "4b", 0.25, 0.5583, 0.0341], ["O", "4b", 0.25, 0.6249, 0.3812], ["O", "8c", 0.0044, 0.7489, 0.2497], ["O", "8c", 0.1424, 0.0292, 0.4903]], "relaxed_in": "MS2", "starting_structure": "a measured one from the Crystallography Open Database", "before_relaxation": {"space_group": "Ima2", "cell": {"a": 15.778, "b": 5.574, "c": 5.47}, "sites": [["Sr", "8c", 0.1116, 0.0102, 0], ["Co", "4a", 0, 0, 0.496], ["Co", "4b", 0.25, 0.563, 0.02], ["O", "4b", 0.25, 0.6284, 0.372], ["O", "8c", 0.0055, 0.7456, 0.249], ["O", "8c", 0.1425, 0.0376, 0.504]]}}, "measured": ["Measured at an unlisted temperature: a = 15.778 Å, b = 5.574 Å and c = 5.470 Å (Solid State Sciences 10, 1924, 2008; COD 1528661). The relaxed volume is 2.8% smaller. In the measured cell, the relaxed fractional coordinates put every atom within 0.09 Å of its measured place."], "notes_on_the_results": {"notes": ["Relaxed Sr₂Co₂O₅: space group Ima2, 18 atoms in the primitive cell, 12.98 Å³ per atom, 5.30 g/cm³", "Neighbours: Sr has 9 O at 2.44 to 2.97 Å. Co1 has 6 O (4 at 1.91 and 2 at 2.29 Å) [CoO₆ octahedron, uneven bonds]. Co2 has 4 O (2 at 1.80, 1 at 1.90 and 1 at 1.91 Å) [CoO₄, with angles of 100, 104 and 146°]. O1 has 2 Co at 1.90 and 1.91 Å (126° apart) and 2 Sr at 2.44 Å. O2 has 2 Co at 1.91 Å (176° apart) and 4 Sr (2 at 2.57, 1 at 2.62 and 1 at 2.63 Å). O3 has 2 Co at 1.80 and 2.29 Å (159° apart) and 4 Sr at 2.57 to 2.97 Å. The shortest Sr–Co distance is 3.20 Å, Co–Co 3.40 Å and Sr–Sr 3.52 Å.", "Formation energy: −1.940 eV per atom, from fcc Sr (space group Fm-3m), ferromagnetic fcc Co (space group Fm-3m, not its usual form) and O₂ molecules.", "Magnetism: ferrimagnetic, with a net moment of 2.00 μB per formula unit (μ₀M = 0.199 T). Spins are opposed in all of the Co2–Co2 pairs at 3.40 Å and in none of the Co1–Co1 pairs at 3.82 Å. The pairs that O bridges at over 140° are Co–O–Co at 3.82 Å (176°), all parallel; and Co–O–Co at 4.02 Å (159°), half opposed. The moments within atomic spheres, whose radii are about 0.4 of each atom's shortest bond and so grow with it, are Co1 1.80; Co2 2.40 and −2.58; O1 −0.01 and −0.04; O2 0.03; O3 0.25 and −0.19 μB.", "This is the lowest state found from 13 collinear starts. On the structure to which parallel spins first relaxed, rougher runs with fewer k-points give the states these energies in meV per Co, by the share of pairs that are opposed: half of Co2–Co2 at 3.38 Å, half of Co1–Co1 at 3.81 Å and all of Co1–Co2 at 4.05 Å (1.5 μB on Co), −127; this order (all of Co2–Co2 at 3.38 Å, none of Co1–Co1 at 3.81 Å and half of Co1–Co2 at 4.05 Å), −118; none of Co2–Co2 at 3.38 Å, none of Co1–Co1 at 3.81 Å and half of Co1–Co2 at 4.05 Å, −101; all of Co2–Co2 at 3.38 Å, all of Co1–Co1 at 3.81 Å and all of Co1–Co2 at 4.05 Å, −93; parallel, 0. With each relaxed and with the full k-points, this state lies 60 meV per Co below parallel spins. The order that is lowest in the list was relaxed too, and ended clearly higher. The list leaves out further states, from −80 up.", "Parallel spins gain 60 meV per Co in another structure, to which an opposed order led, and the comparison allows for that.", "This order strains the crystal by up to 0.2% and shifts atoms by up to 0.04 Å, which is averaged out in the structure above. Before that averaging, Co1 has 6 O (4 at 1.90 to 1.92 and 2 at 2.23 to 2.34 Å); half of Co2 has 4 O (2 at 1.79 and 2 at 1.90 Å) and half has 4 O (2 at 1.82, 1 at 1.89 and 1 at 1.91 Å).", "Band gap (MS2): none, as the valence and conduction bands overlap, by at least 0.50 eV. The density of states at the Fermi level, averaged over about 0.1 eV, is 0.19 per eV per atom. Its spin polarisation is 100%, in favour of the majority spin. It is a half-metal: the minority spin has a gap of 0.91 eV, with the Fermi level 0.28 eV above the gap's lower edge."]}, "run_times": {"this_calculation": ["VASP, MS2 single point, 5 runs (18 atoms, light settings): from 14 min (24 k-points, spin-polarised) to 46 min (64 k-points, spin-polarised) on 4 vCPUs (AMD EPYC), summing to 2.4 h.", "VASP, MS2 single point, 16 runs (spin-polarised): from 13 min (18 atoms, 64 k-points, light settings) to 5.4 h (36 atoms, 32 k-points, light settings) on 16 vCPUs, summing to 18 h.", "The learned potential PET-OMat, finite-difference Hessian to precondition DFT's relaxation, 10 runs: from 9 s to 15 s (both of those: 18 atoms) on 4 vCPUs, summing to 2.0 min.", "VASP, MS2 relaxation, 4 runs (18 atoms): from 25 min (72 k-points, 4 steps) to 64 min (120 k-points, spin-polarised, 4 steps) on 16 vCPUs, summing to 3.4 h.", "VASP, MS2 relaxation, 6 runs (spin-polarised): from 46 min (18 atoms, 192 k-points, 5 steps) to 3.1 h (36 atoms, 48 k-points, 5 steps) on 32 vCPUs, summing to 11 h.", "VASP, MS2 single point with band energies (18 atoms, 192 k-points, bands at 243 k-points, spin-polarised): 2.9 h on 32 vCPUs (AMD EPYC).", "Together these used 788 vCPU-hours."]}}